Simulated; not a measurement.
{"formula": "Mg2PdBi", "space_group": "P4/mmm", "property": "orbital make-up of the electronic states", "method": {"name": "r²SCAN, with Löwdin's projections of the states", "program": "our DFT code", "known_error": "In our tests on 61 crystals, our DFT code and VASP agreed within 0.05 eV on a centre and 1 point on a share nine times in ten, but another choice of orbitals often changes a share by 10 to 60% of itself, and typically moves a centre by 0.1 eV, or by 0.3 for an early metal's d and 0.7 for a metal's p."}, "notes": ["Our DFT code projects the states on free atoms' orbitals, made orthogonal by Löwdin's method, and our own script averages over energy, so counts and shares are approximate.", "A shell's centre is the mean energy of the middle 80% of its filled states, over all its element's atoms, and its marks are the means around their 10% and 90% points. Its count includes its share of the bonds, so a formally empty shell has one too.", "Energies are from the Fermi level, and states are counted down to −12 eV, or −17 for Bi 6s and Bi 6p. A shell may have gaps between its marks, so its centre is a mean and needn't be a level. Weight in a distant band can pull a mark far out, and the centre too.", "Densities of states are of both spins, and are converged to about 5%, except beside narrow peaks and in dips. Those at the Fermi level are averaged over about 0.1 eV, so beside a steep edge they take in its tail.", "These states are calculated without spin–orbit coupling, which would split Bi 6p."], "caution": "Some of these results are doubtful; see the notes after them.", "values": {"filled_shells": {"Pd 4d": {"electrons_per_atom": 9.7, "centre_eV": -3.29, "lower_mark_eV": -4.3, "upper_mark_eV": -2.3}, "Bi 6s": {"electrons_per_atom": 1.9, "centre_eV": -11.11, "lower_mark_eV": -12.9, "upper_mark_eV": -5.5}, "Bi 6p": {"electrons_per_atom": 3.8, "centre_eV": -3.17, "lower_mark_eV": -6.4, "upper_mark_eV": -0.8}}, "states_at_the_fermi_level_per_eV_per_atom": 0.35, "mean_states_per_eV_per_atom_in_ranges_from_the_fermi_level": {"−1.5 to 0 eV": 0.32, "−0.3 to 0 eV": 0.36, "0 to 0.3 eV": 0.34, "0 to 1.5 eV": 0.36}, "shares_at_the_fermi_level_percent": {"Bi 6p": 27, "Pd 4d": 10, "Bi 6s": 2, "the rest": 60}, "states_at_the_fermi_level_per_eV_per_atom_of_its_element": {"Pd 4d": 0.14, "Bi 6s": 0.03, "Bi 6p": 0.38}}, "structure": {"cell": {"a": 3.295, "c": 7.767}, "sites": [["Mg", "2g", 0, 0, 0.1905], ["Pd", "1c", 0.5, 0.5, 0], ["Bi", "1d", 0.5, 0.5, 0.5]], "relaxed_in": "r²SCAN", "starting_structure": "a calculated one from the Alexandria database"}, "ground_state": {"method": "r²SCAN", "program": "our DFT code", "energy_above_hull_meV_per_atom": 112, "magnetic_order": "none"}, "notes_on_the_results": {"notes": ["Within 1.5 eV of the Fermi level the density of states, per eV and atom and averaged over about 0.1 eV, is highest (0.42) at +0.85 eV. Within 1.5 eV of the Fermi level it is lowest (0.23) at −0.95 eV.", "The rest of the states lies in shells that aren't named, such as most elements' outer s, or in no orbital, as between the atoms. At the Fermi level it is so large that the named shells are a poor description. Most metals' empty p shells aren't projected on, so their neighbours' counts and shares take in part of that weight."]}, "run_times": {"this_property": ["Our DFT code, r²SCAN single point with density of states (4 atoms, 605 k-points, 3,600-point k-mesh for the density of states): 21 s on 4 vCPUs (AMD EPYC)."]}}